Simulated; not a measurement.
{"formula": "C16H18N2O3S", "space_group": "P-1", "property": "refractive index and optical absorption", "method": {"name": "r²SCAN+rVV10 by independent particles, moved to HSE06's gap, without excitons, local fields, phonons or spin–orbit coupling", "program": "dft", "known_error": "In our tests on three crystals of molecules or rare-gas atoms the refractive index was 6 to 9% too high, partly because their relaxed cells are denser than the measured ones."}, "notes": ["Local fields, which are strong in a molecule or a molecular ion, would lower the index most along its bonds, and can halve the birefringence, though they hardly changed a carbonate's.", "The onsets rest on HSE06's gap, which is too narrow in such crystals, and leave out excitons, which lower a real edge and so take back much of that error, or reverse it. In our two tests, that gap lay 0.3 and 0.4 eV above the measured edge of absorption.", "Coordinates of k are in the reciprocal axes of the conventional cell.", "The remaining notes are on the crystal's structure and ground state.", "In a crystal of molecules, the gap in r²SCAN+rVV10 was typically 35 to 45% narrower than by G₀W₀ in our tests."], "structure": {"cell": {"a": 7.263, "b": 9.021, "c": 12.18, "alpha": 81.43, "beta": 72.8, "gamma": 74.11}, "sites": [["C", "2i", 0.0748, 0.0563, 0.1424], ["C", "2i", 0.1023, 0.9125, 0.2025], ["C", "2i", 0.1744, 0.0735, 0.0265], ["C", "2i", 0.2205, 0.5207, 0.8833], ["C", "2i", 0.2139, 0.3361, 0.3634], ["C", "2i", 0.2321, 0.7849, 0.1453], ["C", "2i", 0.2401, 0.4178, 0.6033], ["C", "2i", 0.2414, 0.4068, 0.7992], ["C", "2i", 0.2447, 0.479, 0.3926], ["C", "2i", 0.2531, 0.517, 0.4968], ["C", "2i", 0.2641, 0.6256, 0.2004], ["C", "2i", 0.274, 0.6731, 0.4769], ["C", "2i", 0.2904, 0.966, 0.4816], ["C", "2i", 0.3012, 0.947, 0.9672], ["C", "2i", 0.3289, 0.8028, 0.028], ["C", "2i", 0.4019, 0.9651, 0.8411], ["H", "2i", 0.0269, 0.8451, 0.8135], ["H", "2i", 0.0221, 0.8984, 0.292], ["H", "2i", 0.0762, 0.6036, 0.8961], ["H", "2i", 0.1146, 0.3547, 0.8213], ["H", "2i", 0.1161, 0.3605, 0.3068], ["H", "2i", 0.1492, 0.1864, 0.9802], ["H", "2i", 0.1526, 0.2729, 0.4427], ["H", "2i", 0.1617, 1.0016, 0.4467], ["H", "2i", 0.2331, 0.4619, 0.9667], ["H", "2i", 0.2883, 0.0535, 0.5349], ["H", "2i", 0.3372, 0.5833, 0.8519], ["H", "2i", 0.3206, 0.0663, 0.799], ["H", "2i", 0.3549, 0.2633, 0.3181], ["H", "2i", 0.3765, 0.3136, 0.7913], ["H", "2i", 0.4256, 0.9479, 0.4108], ["H", "2i", 0.4264, 0.7018, 0.9847], ["H", "2i", 0.4112, 0.8637, 0.7989], ["H", "2i", 0.4466, 1.0228, 0.1735], ["O", "2i", 0.2184, 0.2864, 0.6175], ["O", "2i", 0.2528, 0.4917, 0.6877], ["O", "2i", 0.2935, 0.5116, 0.1495], ["N", "2i", 0.2621, 0.6074, 0.3182], ["N", "2i", 0.281, 0.7263, 0.3693], ["S", "2i", 0.2824, 0.7915, 0.5746]], "relaxed_in": "r²SCAN+rVV10", "starting_structure": "a measured one from the Crystallography Open Database"}, "values": {"refractive_index_at_long_wavelengths": 1.77, "electronic_permittivity": 3.14, "refractive_index_at_589_nm": 1.82, "refractive_index_at_589_nm_by_polarisation": {"at 11° from a": 1.59, "at 14° from b": 1.9, "at 21° from c": 1.96}, "birefringence_at_long_wavelengths": 0.313, "birefringence_at_589_nm": 0.369, "abbe_number": 19, "onset_of_direct_absorption_at_1_per_μm_eV": 3.5, "onset_above_band_gap_eV": 0.03, "onset_of_direct_absorption_at_10_per_μm_eV": 3.69, "direct_absorption_at_589_nm_per_μm": 0, "efficiency_of_an_ideal_solar_cell_0.5_μm_thick_by_direct_absorption_percent": 1.2}, "ground_state": {"method": "r²SCAN+rVV10", "program": "dft", "energy_above_hull_meV_per_atom": 193, "magnetic_order": "none"}, "notes_on_the_results": {"notes": ["Every transition is moved up by 0.83 eV, which makes the least direct gap 3.50 eV, as in HSE06. The band gap in HSE06 is 3.47 eV, and without phonons nothing is absorbed between the two.", "The transition across r²SCAN+rVV10's least direct gap, at a point near k = (0.19, 0.04, 0.32), is weak: its Kane energy 2|p|²/m is 0.07 eV, as a mean over polarisations. The first transition at that point whose mean Kane energy is 1 eV or more lies 2.13 eV higher.", "Some polarisation reaches 1 per μm at 3.50 eV, and at 4.46 eV all of them do, a spread of 0.96 eV. The first polarisation lies at 17° from c and the last at 9° from a, 88° apart. In between, the strongest absorption falls back to 0.86 per μm, at 3.97 eV.", "Up to 11 eV, the mean ε₂, smoothed by 0.1 eV, has 6 peaks, of which the lowest in energy and the most prominent are 0.98 at 3.7 eV, 2.3 at 4.6 eV, 3.0 at 5.9 eV and 2.5 at 6.3 eV.", "The remaining notes are on the crystal's structure and ground state.", "Its volume ends 8% smaller than in the measured structure from which it began. The calculation leaves out thermal and zero-point expansion."]}, "run_times": {"this_property": ["HSE06 single point with band energies (80 atoms, 12 k-points, bands at 8 k-points): 71 s on 32 vCPUs (Intel Xeon).", "r²SCAN+rVV10 single point with independent-particle optics (80 atoms, 24 k-points, 12-point k-mesh for the optics, 300 bands, k·p interpolation between the k-points): 96 s on 16 vCPUs (Intel Xeon).", "r²SCAN+rVV10 single point with independent-particle optics (80 atoms, 24 k-points, 1 k-point for the optics, 109 empty bands): 50 s on 16 vCPUs (Intel Xeon).", "Together these used 77 vCPU-minutes."]}}